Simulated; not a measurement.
{"formula": "K2TlRuCl6", "space_group": "P-1", "property": "altermagnetism and spin splitting", "method": {"name": "r²SCAN+rVV10", "program": "dft", "known_error": "Its classing of a given order agreed with a second analysis for all 137 antiferromagnets in our tests, so it is as sure as the calculated order and structure."}, "notes": ["The values leave out spin–orbit coupling.", "The remaining notes are on the crystal's structure and ground state.", "Without a U, the gap in r²SCAN+rVV10 of a compound with moments on an open d shell can be several times too narrow.", "The magnetic orders were compared without spin–orbit coupling, which is strong on Ru, and can change which is lowest.", "r²SCAN+rVV10 can choose the wrong magnetic order, or give one to a crystal that really has none."], "structure": {"cell": {"a": 6.794, "b": 7.039, "c": 7.55, "alpha": 63.88, "beta": 63.53, "gamma": 64.48}, "sites": [["K", "2i", 0.2664, 0.2269, 0.2732], ["Tl", "1a", 0, 0, 0], ["Ru", "1h", 0.5, 0.5, 0.5], ["Cl", "2i", 0.1774, 0.372, 0.6518], ["Cl", "2i", 0.2758, 0.7941, 0.6526], ["Cl", "2i", 0.3922, 0.7276, 0.1947]], "relaxed_in": "r²SCAN+rVV10", "starting_structure": "a calculated one from the Alexandria database"}, "values": {"is_altermagnet": false, "largest_spin_moment_within_a_sphere_μB": 0.71}, "ground_state": {"method": "r²SCAN+rVV10", "program": "dft", "energy_above_hull_meV_per_atom": 47, "magnetic_order": "antiferromagnetic"}, "notes_on_the_results": {"notes": ["In the calculated order, spins are opposed in all of the Ru–Ru pairs at 6.79 Å and in all at 7.04 Å. The real crystal's pattern can be another.", "It isn't an altermagnet, since a translation takes one spin's atoms to the other's, which makes the two spins' bands the same at every k-point. None of the orders that were searched is one.", "The remaining notes are on the crystal's structure and ground state.", "The crystal's relaxation began in space group R-3 with 10 atoms in the primitive cell, and didn't keep that symmetry."]}}